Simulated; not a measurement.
{"material": "amorphous Nb₀.₈Hf₀.₂O₂.₄ on 4H-SiC", "family": "amorphous insulators on GaN and silicon carbide", "design": {"channel": "4H-SiC", "host": "Nb", "guest": "Hf", "share": 0.2, "nitrogen": 0}, "what": "one periodic stack of amorphous Nb₀.₈Hf₀.₂O₂.₄ and 4H-SiC(0001), with two interfaces", "formula": "Hf5Nb20C120H24O72Si120", "method": "Quenched from the melt with the learned potential PET-MAD, and partly relaxed in r²SCAN with the channel's inner planes held. The barriers use this stack's line-up, HSE06 edges for the channel, and dielectric-dependent PBE0 edges for the vibrating glass. The channel is two mirrored halves, whose backs are capped with hydrogen and face each other across a gap.", "check_against_measurements": {"summary": "Barriers for holes were compared with 18 photoemission values from three groups, mostly of simple oxides on GaN. A change of insulator within one group's values was 0.63 eV off, against 1.03 eV for predicting no change, but among the metal oxides alone it was hardly better than predicting no change. Barriers for electrons failed the same check (1.6 eV off, no better than no change), and oxynitrides, the interface's own dipole and the other properties are unchecked.", "properties": {"barrier for holes": {"bar": "missed, with an error in a change of 0.63 eV, where 0.5 was allowed and predicting no change gives 1.03", "least_change_taken_as_resolved": "0.65 eV"}}, "failed": {"barrier for electrons": "an error in a change of 1.63 eV, against a bar of 0.50 and 1.60 for predicting no change"}}, "known_limit": "Against 12 measured cases on GaN and SiC, ten of this method's conduction edges were within about 0.8 eV, as often high as low. MgO's was about 3 eV too low, and that of an oxide of Al and Ti 1.5 eV too high. So a change in the barrier for electrons between insulators was no better than predicting none.", "caveats": ["By our own rule, a cell is partly crystallised if its cations' strongest Bragg peak is over half a perfect crystal's. Glassy ones have 0.15 to 0.4 of it, and some lie between.", "The hybrid's gaps of these glasses can miss those of real films by about 2 eV either way. Silica's is 9.9 eV against a measured 8.9 (Afanas'ev and Stesmans, 2000), and MgO's barriers on GaN are 2.3 eV for holes and 0.1 for electrons, against a measured 1.2 and 2.8 (Supardan and colleagues, 2019)."], "quench_ps": 13.8, "partly_crystallised": false, "strongest_bragg_peak_of_the_cations": 0.385, "barriers_ev": {"electrons": 0.13, "holes": 1.876}, "r2scan_gap_at_one_k_point_ev": 1.811, "largest_force_left_ev_angstrom": 0.363, "structure_from_learned_potential": {"lattice_angstrom": [[9.228, 5.328, 0.0], [-9.228, 5.328, 0.0], [0.0, 0.0, 46.043]], "sites_fractional": [["Si", 0.0005, 0.5032, 0.5939], ["Si", 0.1647, 0.8367, 0.5961], ["Si", 0.9998, 0.0002, 0.5954], ["Si", 0.1642, 0.3342, 0.596], ["Si", 0.3351, 0.6714, 0.5955], ["Si", 0.3354, 0.1716, 0.5956], ["Si", 0.5018, 0.5001, 0.5954], ["Si", 0.6642, 0.8316, 0.595], ["Si", 0.5029, 0.0007, 0.5948], ["Si", 0.6643, 0.3323, 0.5953], ["Si", 0.833, 0.6699, 0.5946], ["Si", 0.8352, 0.1721, 0.5948], ["C", 0.1674, 0.6705, 0.5822], ["C", 0.3344, 0.0023, 0.5829], ["C", 0.1664, 0.1686, 0.5824], ["C", 0.3332, 0.501, 0.5832], ["C", 0.5006, 0.8344, 0.5809], ["C", 0.5005, 0.335, 0.581], ["C", 0.6658, 0.667, 0.5811], ["C", 0.8326, 0.0015, 0.5827], ["C", 0.6673, 0.1681, 0.5811], ["C", 0.8323, 0.5011, 0.5822], ["C", 0.9997, 0.8349, 0.5811], ["C", 0.0015, 0.3366, 0.581], ["Si", 0.1669, 0.6676, 0.5407], ["Si", 0.3334, 0.0004, 0.5411], ["Si", 0.1666, 0.1671, 0.5409], ["Si", 0.3332, 0.5, 0.5411], ["Si", 0.5001, 0.8335, 0.5403], ["Si", 0.5001, 0.3336, 0.5404], ["Si", 0.6663, 0.6666, 0.5404], ["Si", 0.833, 0.0, 0.5409], ["Si", 0.6666, 0.1668, 0.5404], ["Si", 0.8329, 0.5, 0.5407], ["Si", 0.0, 0.8336, 0.5404], ["Si", 0.0004, 0.3338, 0.5402], ["C", 0.1667, 0.5, 0.527], ["C", 0.3333, 0.8333, 0.527], ["C", 0.1667, 1.0, 0.527], ["C", 0.3333, 0.3333, 0.527], ["C", 0.5, 0.6667, 0.527], ["C", 0.5, 0.1667, 0.527], ["C", 0.6667, 0.5, 0.527], ["C", 0.8333, 0.8333, 0.527], ["C", 0.6667, 1.0, 0.527], ["C", 0.8333, 0.3333, 0.527], ["C", 0.0, 0.6667, 0.527], ["C", 0.0, 0.1667, 0.527], ["Si", 0.1667, 0.5, 0.4858], ["Si", 0.3333, 0.8333, 0.4858], ["Si", 0.1667, 1.0, 0.4858], ["Si", 0.3333, 0.3333, 0.4858], ["Si", 0.5, 0.6667, 0.4858], ["Si", 0.5, 0.1667, 0.4858], ["Si", 0.6667, 0.5, 0.4858], ["Si", 0.8333, 0.8333, 0.4858], ["Si", 0.6667, 1.0, 0.4858], ["Si", 0.8333, 0.3333, 0.4858], ["Si", 0.0, 0.6667, 0.4858], ["Si", 0.0, 0.1667, 0.4858], ["C", 0.1667, 0.6667, 0.4721], ["C", 0.3333, 0.0, 0.4721], ["C", 0.1667, 0.1667, 0.4721], ["C", 0.3333, 0.5, 0.4721], ["C", 0.5, 0.8333, 0.4721], ["C", 0.5, 0.3333, 0.4721], ["C", 0.6667, 0.6667, 0.4721], ["C", 0.8333, 0.0, 0.4721], ["C", 0.6667, 0.1667, 0.4721], ["C", 0.8333, 0.5, 0.4721], ["C", 0.0, 0.8333, 0.4721], ["C", 0.0, 0.3333, 0.4721], ["Si", 0.1667, 0.6667, 0.4311], ["Si", 0.3333, 0.0, 0.4311], ["Si", 0.1667, 0.1667, 0.4311], ["Si", 0.3333, 0.5, 0.4311], ["Si", 0.5, 0.8333, 0.4311], ["Si", 0.5, 0.3333, 0.4311], ["Si", 0.6667, 0.6667, 0.4311], ["Si", 0.8333, 0.0, 0.4311], ["Si", 0.6667, 0.1667, 0.4311], ["Si", 0.8333, 0.5, 0.4311], ["Si", 0.0, 0.8333, 0.4311], ["Si", 0.0, 0.3333, 0.4311], ["C", 1.0, 0.5, 0.4176], ["C", 0.1667, 0.8333, 0.4176], ["C", 0.0, 0.0, 0.4176], ["C", 0.1667, 0.3333, 0.4176], ["C", 0.3333, 0.6667, 0.4176], ["C", 0.3333, 0.1667, 0.4176], ["C", 0.5, 0.5, 0.4176], ["C", 0.6667, 0.8333, 0.4176], ["C", 0.5, 1.0, 0.4176], ["C", 0.6667, 0.3333, 0.4176], ["C", 0.8333, 0.6667, 0.4176], ["C", 0.8333, 0.1667, 0.4176], ["Si", 1.0, 0.5, 0.3765], ["Si", 0.1667, 0.8333, 0.3765], ["Si", 0.0, 0.0, 0.3765], ["Si", 0.1667, 0.3333, 0.3765], ["Si", 0.3333, 0.6667, 0.3765], ["Si", 0.3333, 0.1667, 0.3765], ["Si", 0.5, 0.5, 0.3765], ["Si", 0.6667, 0.8333, 0.3765], ["Si", 0.5, 1.0, 0.3765], ["Si", 0.6667, 0.3333, 0.3765], ["Si", 0.8333, 0.6667, 0.3765], ["Si", 0.8333, 0.1667, 0.3765], ["C", 0.1667, 0.6667, 0.3628], ["C", 0.3333, 0.0, 0.3628], ["C", 0.1667, 0.1667, 0.3628], ["C", 0.3333, 0.5, 0.3628], ["C", 0.5, 0.8333, 0.3628], ["C", 0.5, 0.3333, 0.3628], ["C", 0.6667, 0.6667, 0.3628], ["C", 0.8333, 0.0, 0.3628], ["C", 0.6667, 0.1667, 0.3628], ["C", 0.8333, 0.5, 0.3628], ["C", 0.0, 0.8333, 0.3628], ["C", 0.0, 0.3333, 0.3628], ["H", 0.1667, 0.6667, 0.3395], ["H", 0.3333, 0.0, 0.3395], ["H", 0.1667, 0.1667, 0.3395], ["H", 0.3333, 0.5, 0.3395], ["H", 0.5, 0.8333, 0.3395], ["H", 0.5, 0.3333, 0.3395], ["H", 0.6667, 0.6667, 0.3395], ["H", 0.8333, 0.0, 0.3395], ["H", 0.6667, 0.1667, 0.3395], ["H", 0.8333, 0.5, 0.3395], ["H", 0.0, 0.8333, 0.3395], ["H", 0.0, 0.3333, 0.3395], ["Si", 0.9998, 0.5025, 0.0019], ["Si", 0.1695, 0.8358, 0.0001], ["Si", 0.9966, 0.9985, 0.9995], ["Si", 0.1673, 0.3417, 0.9988], ["Si", 0.3344, 0.6664, 0.9989], ["Si", 0.3301, 0.1692, 0.9959], ["Si", 0.5029, 0.5001, 0.0001], ["Si", 0.6656, 0.8375, 0.0001], ["Si", 0.4986, 0.0015, 0.9994], ["Si", 0.6692, 0.3357, 0.0004], ["Si", 0.8323, 0.6678, 0.0009], ["Si", 0.8325, 0.1691, 0.0003], ["C", 0.1691, 0.6683, 0.0135], ["C", 0.334, 0.0053, 0.0126], ["C", 0.165, 0.1695, 0.0113], ["C", 0.3365, 0.5024, 0.0133], ["C", 0.4982, 0.8347, 0.0132], ["C", 0.4988, 0.3312, 0.0127], ["C", 0.6665, 0.6704, 0.0138], ["C", 0.8327, 0.0026, 0.0137], ["C", 0.6656, 0.1672, 0.0135], ["C", 0.8329, 0.5024, 0.0147], ["C", 0.0011, 0.8341, 0.0135], ["C", 0.9987, 0.3343, 0.014], ["Si", 0.1675, 0.6672, 0.0546], ["Si", 0.3338, 0.0018, 0.054], ["Si", 0.1668, 0.1674, 0.0535], ["Si", 0.334, 0.5005, 0.0544], ["Si", 0.4994, 0.8333, 0.0544], ["Si", 0.499, 0.332, 0.0541], ["Si", 0.6664, 0.6674, 0.0547], ["Si", 0.8334, 0.0006, 0.0546], ["Si", 0.6662, 0.1666, 0.0546], ["Si", 0.833, 0.5004, 0.0552], ["Si", 0.0003, 0.8335, 0.0546], ["Si", 0.9998, 0.333, 0.0548], ["C", 0.1667, 0.5, 0.0682], ["C", 0.3333, 0.8333, 0.0682], ["C", 0.1667, 1.0, 0.0682], ["C", 0.3333, 0.3333, 0.0682], ["C", 0.5, 0.6667, 0.0682], ["C", 0.5, 0.1667, 0.0682], ["C", 0.6667, 0.5, 0.0682], ["C", 0.8333, 0.8333, 0.0682], ["C", 0.6667, 1.0, 0.0682], ["C", 0.8333, 0.3333, 0.0682], ["C", 0.0, 0.6667, 0.0682], ["C", 0.0, 0.1667, 0.0682], ["Si", 0.1667, 0.5, 0.1094], ["Si", 0.3333, 0.8333, 0.1094], ["Si", 0.1667, 1.0, 0.1094], ["Si", 0.3333, 0.3333, 0.1094], ["Si", 0.5, 0.6667, 0.1094], ["Si", 0.5, 0.1667, 0.1094], ["Si", 0.6667, 0.5, 0.1094], ["Si", 0.8333, 0.8333, 0.1094], ["Si", 0.6667, 1.0, 0.1094], ["Si", 0.8333, 0.3333, 0.1094], ["Si", 0.0, 0.6667, 0.1094], ["Si", 0.0, 0.1667, 0.1094], ["C", 0.1667, 0.6667, 0.1231], ["C", 0.3333, 0.0, 0.1231], ["C", 0.1667, 0.1667, 0.1231], ["C", 0.3333, 0.5, 0.1231], ["C", 0.5, 0.8333, 0.1231], ["C", 0.5, 0.3333, 0.1231], ["C", 0.6667, 0.6667, 0.1231], ["C", 0.8333, 0.0, 0.1231], ["C", 0.6667, 0.1667, 0.1231], ["C", 0.8333, 0.5, 0.1231], ["C", 0.0, 0.8333, 0.1231], ["C", 0.0, 0.3333, 0.1231], ["Si", 0.1667, 0.6667, 0.1641], ["Si", 0.3333, 0.0, 0.1641], ["Si", 0.1667, 0.1667, 0.1641], ["Si", 0.3333, 0.5, 0.1641], ["Si", 0.5, 0.8333, 0.1641], ["Si", 0.5, 0.3333, 0.1641], ["Si", 0.6667, 0.6667, 0.1641], ["Si", 0.8333, 0.0, 0.1641], ["Si", 0.6667, 0.1667, 0.1641], ["Si", 0.8333, 0.5, 0.1641], ["Si", 0.0, 0.8333, 0.1641], ["Si", 0.0, 0.3333, 0.1641], ["C", 1.0, 0.5, 0.1776], ["C", 0.1667, 0.8333, 0.1776], ["C", 0.0, 0.0, 0.1776], ["C", 0.1667, 0.3333, 0.1776], ["C", 0.3333, 0.6667, 0.1776], ["C", 0.3333, 0.1667, 0.1776], ["C", 0.5, 0.5, 0.1776], ["C", 0.6667, 0.8333, 0.1776], ["C", 0.5, 1.0, 0.1776], ["C", 0.6667, 0.3333, 0.1776], ["C", 0.8333, 0.6667, 0.1776], ["C", 0.8333, 0.1667, 0.1776], ["Si", 1.0, 0.5, 0.2187], ["Si", 0.1667, 0.8333, 0.2187], ["Si", 0.0, 0.0, 0.2187], ["Si", 0.1667, 0.3333, 0.2187], ["Si", 0.3333, 0.6667, 0.2187], ["Si", 0.3333, 0.1667, 0.2187], ["Si", 0.5, 0.5, 0.2187], ["Si", 0.6667, 0.8333, 0.2187], ["Si", 0.5, 1.0, 0.2187], ["Si", 0.6667, 0.3333, 0.2187], ["Si", 0.8333, 0.6667, 0.2187], ["Si", 0.8333, 0.1667, 0.2187], ["C", 0.1667, 0.6667, 0.2324], ["C", 0.3333, 0.0, 0.2324], ["C", 0.1667, 0.1667, 0.2324], ["C", 0.3333, 0.5, 0.2324], ["C", 0.5, 0.8333, 0.2324], ["C", 0.5, 0.3333, 0.2324], ["C", 0.6667, 0.6667, 0.2324], ["C", 0.8333, 0.0, 0.2324], ["C", 0.6667, 0.1667, 0.2324], ["C", 0.8333, 0.5, 0.2324], ["C", 0.0, 0.8333, 0.2324], ["C", 0.0, 0.3333, 0.2324], ["H", 0.1667, 0.6667, 0.2557], ["H", 0.3333, 0.0, 0.2557], ["H", 0.1667, 0.1667, 0.2557], ["H", 0.3333, 0.5, 0.2557], ["H", 0.5, 0.8333, 0.2557], ["H", 0.5, 0.3333, 0.2557], ["H", 0.6667, 0.6667, 0.2557], ["H", 0.8333, 0.0, 0.2557], ["H", 0.6667, 0.1667, 0.2557], ["H", 0.8333, 0.5, 0.2557], ["H", 0.0, 0.8333, 0.2557], ["H", 0.0, 0.3333, 0.2557], ["Nb", 0.4934, 0.8215, 0.6598], ["O", 0.5235, 0.3148, 0.9158], ["O", 0.7456, 0.1873, 0.9121], ["O", 0.3618, 0.6045, 0.8961], ["O", 0.1701, 0.3776, 0.9647], ["Nb", 0.1709, 0.6885, 0.7023], ["O", 0.718, 0.2076, 0.8231], ["O", 0.5225, 0.1994, 0.6794], ["Nb", 0.8385, 0.8228, 0.9372], ["Nb", 0.6824, 0.6655, 0.6597], ["O", 0.1509, 0.8433, 0.6314], ["Nb", 0.0724, 0.1415, 0.7765], ["Nb", 0.3083, 0.1878, 0.8364], ["O", 0.5311, 0.6882, 0.6783], ["O", 0.6485, 0.8111, 0.6308], ["O", 0.2743, 0.9854, 0.9083], ["O", 0.3453, 0.8155, 0.6859], ["O", 0.0337, 0.082, 0.7367], ["O", 0.2587, 0.5225, 0.8341], ["O", 0.1868, 0.8435, 0.965], ["Nb", 0.0265, 0.3829, 0.6567], ["O", 0.3462, 0.1935, 0.6309], ["O", 0.6923, 0.35, 0.9648], ["O", 0.5199, 0.4914, 0.965], ["Nb", 0.2698, 0.9214, 0.7646], ["Hf", 0.0585, 0.9209, 0.879], ["O", 0.0136, 0.2764, 0.7822], ["O", 0.4157, 0.9421, 0.7889], ["O", 0.1517, 0.971, 0.7818], ["O", 0.9092, 0.9771, 0.7963], ["O", 0.1788, 0.7342, 0.742], ["O", 0.8304, 0.6811, 0.6302], ["Nb", 0.876, 0.3629, 0.9371], ["O", 0.3356, 0.6656, 0.9628], ["O", 0.5524, 0.0892, 0.8649], ["Hf", 0.6736, 0.1708, 0.6587], ["O", 0.9925, 0.5229, 0.8141], ["O", 0.1938, 0.9976, 0.8455], ["Nb", 0.2397, 0.5192, 0.9307], ["Nb", 0.3038, 0.2117, 0.917], ["O", 0.3592, 0.2647, 0.8728], ["O", 0.0085, 0.7231, 0.8608], ["Nb", 0.6673, 0.0041, 0.9341], ["O", 0.0034, 0.9921, 0.6309], ["O", 0.3049, 0.3808, 0.9218], ["O", 0.0455, 0.4044, 0.9168], ["Nb", 0.4673, 0.3192, 0.6619], ["O", 0.1432, 0.507, 0.6877], ["O", 0.9913, 0.4972, 0.9666], ["O", 0.3328, 0.049, 0.7336], ["O", 0.7488, 0.4446, 0.8556], ["O", 0.4988, 0.9008, 0.9143], ["O", 0.8443, 0.1967, 0.6302], ["O", 0.6357, 0.9869, 0.6777], ["O", 0.8068, 0.6933, 0.8142], ["Nb", 0.6445, 0.4767, 0.9361], ["O", 0.639, 0.4959, 0.678], ["O", 0.3192, 0.1704, 0.96], ["O", 0.4519, 0.173, 0.8171], ["O", 0.5839, 0.6957, 0.8442], ["O", 0.9461, 0.2986, 0.8568], ["Nb", 0.7767, 0.8598, 0.8254], ["Nb", 0.3103, 0.8693, 0.9323], ["O", 0.0368, 0.7138, 0.6843], ["O", 0.8199, 0.173, 0.964], ["O", 0.6604, 0.944, 0.8192], ["Hf", 0.2356, 0.1623, 0.7219], ["O", 0.406, 0.8297, 0.8457], ["O", 0.5001, 0.9944, 0.9634], ["O", 0.7857, 0.9464, 0.9155], ["Hf", 0.7499, 0.2648, 0.8661], ["Nb", 0.0343, 0.88, 0.6599], ["O", 0.0036, 0.5011, 0.6304], ["O", 0.2027, 0.6889, 0.9184], ["O", 0.3477, 0.6918, 0.6307], ["O", 0.5226, 0.998, 0.6305], ["O", 0.1436, 0.3345, 0.6321], ["O", 0.9708, 0.9688, 0.9647], ["O", 0.2685, 0.2542, 0.7603], ["O", 0.1751, 0.2356, 0.8178], ["O", 0.6514, 0.3165, 0.6306], ["Nb", 0.889, 0.5967, 0.8339], ["O", 0.117, 0.1036, 0.9027], ["O", 0.8915, 0.9232, 0.858], ["O", 0.5164, 0.4968, 0.6312], ["O", 0.8162, 0.4703, 0.9168], ["O", 0.6796, 0.647, 0.9181], ["Hf", 0.0606, 0.3758, 0.8218], ["O", 0.6724, 0.8536, 0.9643], ["O", 0.1494, 0.0143, 0.6851], ["Nb", 0.5405, 0.038, 0.8256], ["O", 0.8635, 0.2964, 0.6798], ["O", 0.3357, 0.3098, 0.689], ["O", 0.8172, 0.663, 0.9653], ["O", 0.8452, 0.8086, 0.6785], ["Nb", 0.4063, 0.6666, 0.8565], ["O", 0.9705, 0.8085, 0.9157]]}, "structure_after_r2scan": {"lattice_angstrom": [[9.228, 5.328, 0.0], [-9.228, 5.328, 0.0], [0.0, 0.0, 46.043]], "sites_fractional": [["Si", 0.0003, 0.5016, 0.5939], ["Si", 0.1642, 0.8335, 0.5958], ["Si", 0.0004, 0.9984, 0.5957], ["Si", 0.1638, 0.3322, 0.5958], ["Si", 0.335, 0.6697, 0.5954], ["Si", 0.335, 0.1701, 0.5956], ["Si", 0.5018, 0.4985, 0.5955], ["Si", 0.6645, 0.83, 0.595], ["Si", 0.5028, 0.9988, 0.5948], ["Si", 0.6637, 0.3303, 0.5954], ["Si", 0.833, 0.6681, 0.5947], ["Si", 0.8349, 0.1701, 0.5947], ["C", 0.1673, 0.6682, 0.582], ["C", 0.3342, 0.0006, 0.583], ["C", 0.1661, 0.1669, 0.5824], ["C", 0.3332, 0.4995, 0.5831], ["C", 0.5008, 0.833, 0.5809], ["C", 0.5004, 0.3335, 0.5811], ["C", 0.666, 0.6656, 0.5812], ["C", 0.8332, 0.0001, 0.5829], ["C", 0.6671, 0.1665, 0.5812], ["C", 0.832, 0.4995, 0.5823], ["C", 0.9996, 0.8333, 0.581], ["C", 0.0009, 0.3351, 0.5809], ["Si", 0.1668, 0.6672, 0.5406], ["Si", 0.3334, 0.0001, 0.5411], ["Si", 0.1665, 0.1667, 0.5409], ["Si", 0.3333, 0.4997, 0.5411], ["Si", 0.5002, 0.8332, 0.5403], ["Si", 0.5001, 0.3333, 0.5405], ["Si", 0.6663, 0.6663, 0.5404], ["Si", 0.8331, 0.9998, 0.541], ["Si", 0.6666, 0.1665, 0.5404], ["Si", 0.8327, 0.4997, 0.5407], ["Si", 0.9999, 0.8334, 0.5404], ["Si", 0.0002, 0.3336, 0.5402], ["C", 0.1667, 0.5, 0.527], ["C", 0.3333, 0.8333, 0.527], ["C", 0.1667, 1.0, 0.527], ["C", 0.3333, 0.3333, 0.527], ["C", 0.5, 0.6667, 0.527], ["C", 0.5, 0.1667, 0.527], ["C", 0.6667, 0.5, 0.527], ["C", 0.8333, 0.8333, 0.527], ["C", 0.6667, 1.0, 0.527], ["C", 0.8333, 0.3333, 0.527], ["C", 0.0, 0.6667, 0.527], ["C", 0.0, 0.1667, 0.527], ["Si", 0.1667, 0.5, 0.4858], ["Si", 0.3333, 0.8333, 0.4858], ["Si", 0.1667, 1.0, 0.4858], ["Si", 0.3333, 0.3333, 0.4858], ["Si", 0.5, 0.6667, 0.4858], ["Si", 0.5, 0.1667, 0.4858], ["Si", 0.6667, 0.5, 0.4858], ["Si", 0.8333, 0.8333, 0.4858], ["Si", 0.6667, 1.0, 0.4858], ["Si", 0.8333, 0.3333, 0.4858], ["Si", 0.0, 0.6667, 0.4858], ["Si", 0.0, 0.1667, 0.4858], ["C", 0.1667, 0.6667, 0.4721], ["C", 0.3333, 0.0, 0.4721], ["C", 0.1667, 0.1667, 0.4721], ["C", 0.3333, 0.5, 0.4721], ["C", 0.5, 0.8333, 0.4721], ["C", 0.5, 0.3333, 0.4721], ["C", 0.6667, 0.6667, 0.4721], ["C", 0.8333, 0.0, 0.4721], ["C", 0.6667, 0.1667, 0.4721], ["C", 0.8333, 0.5, 0.4721], ["C", 0.0, 0.8333, 0.4721], ["C", 0.0, 0.3333, 0.4721], ["Si", 0.1667, 0.6667, 0.4311], ["Si", 0.3333, 0.0, 0.4311], ["Si", 0.1667, 0.1667, 0.4311], ["Si", 0.3333, 0.5, 0.4311], ["Si", 0.5, 0.8333, 0.4311], ["Si", 0.5, 0.3333, 0.4311], ["Si", 0.6667, 0.6667, 0.4311], ["Si", 0.8333, 0.0, 0.4311], ["Si", 0.6667, 0.1667, 0.4311], ["Si", 0.8333, 0.5, 0.4311], ["Si", 0.0, 0.8333, 0.4311], ["Si", 0.0, 0.3333, 0.4311], ["C", 1.0, 0.5, 0.4176], ["C", 0.1667, 0.8333, 0.4176], ["C", 0.0, 0.0, 0.4176], ["C", 0.1667, 0.3333, 0.4176], ["C", 0.3333, 0.6667, 0.4176], ["C", 0.3333, 0.1667, 0.4176], ["C", 0.5, 0.5, 0.4176], ["C", 0.6667, 0.8333, 0.4176], ["C", 0.5, 1.0, 0.4176], ["C", 0.6667, 0.3333, 0.4176], ["C", 0.8333, 0.6667, 0.4176], ["C", 0.8333, 0.1667, 0.4176], ["Si", 1.0, 0.5, 0.3765], ["Si", 0.1667, 0.8333, 0.3765], ["Si", 0.0, 0.0, 0.3765], ["Si", 0.1667, 0.3333, 0.3765], ["Si", 0.3333, 0.6667, 0.3765], ["Si", 0.3333, 0.1667, 0.3765], ["Si", 0.5, 0.5, 0.3765], ["Si", 0.6667, 0.8333, 0.3765], ["Si", 0.5, 1.0, 0.3765], ["Si", 0.6667, 0.3333, 0.3765], ["Si", 0.8333, 0.6667, 0.3765], ["Si", 0.8333, 0.1667, 0.3765], ["C", 0.1667, 0.6667, 0.3628], ["C", 0.3333, 0.0, 0.3628], ["C", 0.1667, 0.1667, 0.3628], ["C", 0.3333, 0.5, 0.3628], ["C", 0.5, 0.8333, 0.3628], ["C", 0.5, 0.3333, 0.3628], ["C", 0.6667, 0.6667, 0.3628], ["C", 0.8333, 0.0, 0.3628], ["C", 0.6667, 0.1667, 0.3628], ["C", 0.8333, 0.5, 0.3628], ["C", 0.0, 0.8333, 0.3628], ["C", 0.0, 0.3333, 0.3628], ["H", 0.1667, 0.6667, 0.3395], ["H", 0.3333, 0.0, 0.3395], ["H", 0.1667, 0.1667, 0.3395], ["H", 0.3333, 0.5, 0.3395], ["H", 0.5, 0.8333, 0.3395], ["H", 0.5, 0.3333, 0.3395], ["H", 0.6667, 0.6667, 0.3395], ["H", 0.8333, 0.0, 0.3395], ["H", 0.6667, 0.1667, 0.3395], ["H", 0.8333, 0.5, 0.3395], ["H", 0.0, 0.8333, 0.3395], ["H", 0.0, 0.3333, 0.3395], ["Si", 0.9984, 0.4996, 0.0015], ["Si", 0.1691, 0.8325, 0.0005], ["Si", 0.9972, 0.9963, 0.0001], ["Si", 0.1673, 0.3384, 0.9996], ["Si", 0.3333, 0.6635, 0.9992], ["Si", 0.3298, 0.166, 0.9972], ["Si", 0.5013, 0.4993, 0.0002], ["Si", 0.6673, 0.8356, 0.0003], ["Si", 0.4992, 0.999, 0.9998], ["Si", 0.6671, 0.3343, 0.0], ["Si", 0.8323, 0.6676, 0.0004], ["Si", 0.8318, 0.1673, 0.0004], ["C", 0.1675, 0.665, 0.0136], ["C", 0.334, 0.0025, 0.0129], ["C", 0.1648, 0.1673, 0.0118], ["C", 0.3355, 0.5004, 0.0137], ["C", 0.4985, 0.832, 0.0133], ["C", 0.498, 0.3304, 0.0128], ["C", 0.6662, 0.6683, 0.0137], ["C", 0.8335, 0.0015, 0.0138], ["C", 0.6651, 0.1665, 0.0135], ["C", 0.8322, 0.5012, 0.0141], ["C", 0.0015, 0.8322, 0.0137], ["C", 0.9988, 0.3325, 0.0139], ["Si", 0.167, 0.6663, 0.0546], ["Si", 0.3338, 0.0012, 0.0542], ["Si", 0.1665, 0.1669, 0.0538], ["Si", 0.3339, 0.5003, 0.0545], ["Si", 0.4994, 0.8326, 0.0544], ["Si", 0.4992, 0.332, 0.0541], ["Si", 0.6663, 0.667, 0.0546], ["Si", 0.8335, 0.0005, 0.0547], ["Si", 0.666, 0.1666, 0.0545], ["Si", 0.8329, 0.5003, 0.0548], ["Si", 0.0002, 0.8328, 0.0546], ["Si", 0.9996, 0.3326, 0.0547], ["C", 0.1667, 0.5, 0.0682], ["C", 0.3333, 0.8333, 0.0682], ["C", 0.1667, 1.0, 0.0682], ["C", 0.3333, 0.3333, 0.0682], ["C", 0.5, 0.6667, 0.0682], ["C", 0.5, 0.1667, 0.0682], ["C", 0.6667, 0.5, 0.0682], ["C", 0.8333, 0.8333, 0.0682], ["C", 0.6667, 1.0, 0.0682], ["C", 0.8333, 0.3333, 0.0682], ["C", 0.0, 0.6667, 0.0682], ["C", 0.0, 0.1667, 0.0682], ["Si", 0.1667, 0.5, 0.1094], ["Si", 0.3333, 0.8333, 0.1094], ["Si", 0.1667, 1.0, 0.1094], ["Si", 0.3333, 0.3333, 0.1094], ["Si", 0.5, 0.6667, 0.1094], ["Si", 0.5, 0.1667, 0.1094], ["Si", 0.6667, 0.5, 0.1094], ["Si", 0.8333, 0.8333, 0.1094], ["Si", 0.6667, 1.0, 0.1094], ["Si", 0.8333, 0.3333, 0.1094], ["Si", 0.0, 0.6667, 0.1094], ["Si", 0.0, 0.1667, 0.1094], ["C", 0.1667, 0.6667, 0.1231], ["C", 0.3333, 0.0, 0.1231], ["C", 0.1667, 0.1667, 0.1231], ["C", 0.3333, 0.5, 0.1231], ["C", 0.5, 0.8333, 0.1231], ["C", 0.5, 0.3333, 0.1231], ["C", 0.6667, 0.6667, 0.1231], ["C", 0.8333, 0.0, 0.1231], ["C", 0.6667, 0.1667, 0.1231], ["C", 0.8333, 0.5, 0.1231], ["C", 0.0, 0.8333, 0.1231], ["C", 0.0, 0.3333, 0.1231], ["Si", 0.1667, 0.6667, 0.1641], ["Si", 0.3333, 0.0, 0.1641], ["Si", 0.1667, 0.1667, 0.1641], ["Si", 0.3333, 0.5, 0.1641], ["Si", 0.5, 0.8333, 0.1641], ["Si", 0.5, 0.3333, 0.1641], ["Si", 0.6667, 0.6667, 0.1641], ["Si", 0.8333, 0.0, 0.1641], ["Si", 0.6667, 0.1667, 0.1641], ["Si", 0.8333, 0.5, 0.1641], ["Si", 0.0, 0.8333, 0.1641], ["Si", 0.0, 0.3333, 0.1641], ["C", 1.0, 0.5, 0.1776], ["C", 0.1667, 0.8333, 0.1776], ["C", 0.0, 0.0, 0.1776], ["C", 0.1667, 0.3333, 0.1776], ["C", 0.3333, 0.6667, 0.1776], ["C", 0.3333, 0.1667, 0.1776], ["C", 0.5, 0.5, 0.1776], ["C", 0.6667, 0.8333, 0.1776], ["C", 0.5, 1.0, 0.1776], ["C", 0.6667, 0.3333, 0.1776], ["C", 0.8333, 0.6667, 0.1776], ["C", 0.8333, 0.1667, 0.1776], ["Si", 1.0, 0.5, 0.2187], ["Si", 0.1667, 0.8333, 0.2187], ["Si", 0.0, 0.0, 0.2187], ["Si", 0.1667, 0.3333, 0.2187], ["Si", 0.3333, 0.6667, 0.2187], ["Si", 0.3333, 0.1667, 0.2187], ["Si", 0.5, 0.5, 0.2187], ["Si", 0.6667, 0.8333, 0.2187], ["Si", 0.5, 1.0, 0.2187], ["Si", 0.6667, 0.3333, 0.2187], ["Si", 0.8333, 0.6667, 0.2187], ["Si", 0.8333, 0.1667, 0.2187], ["C", 0.1667, 0.6667, 0.2324], ["C", 0.3333, 0.0, 0.2324], ["C", 0.1667, 0.1667, 0.2324], ["C", 0.3333, 0.5, 0.2324], ["C", 0.5, 0.8333, 0.2324], ["C", 0.5, 0.3333, 0.2324], ["C", 0.6667, 0.6667, 0.2324], ["C", 0.8333, 0.0, 0.2324], ["C", 0.6667, 0.1667, 0.2324], ["C", 0.8333, 0.5, 0.2324], ["C", 0.0, 0.8333, 0.2324], ["C", 0.0, 0.3333, 0.2324], ["H", 0.1667, 0.6667, 0.2557], ["H", 0.3333, 0.0, 0.2557], ["H", 0.1667, 0.1667, 0.2557], ["H", 0.3333, 0.5, 0.2557], ["H", 0.5, 0.8333, 0.2557], ["H", 0.5, 0.3333, 0.2557], ["H", 0.6667, 0.6667, 0.2557], ["H", 0.8333, 0.0, 0.2557], ["H", 0.6667, 0.1667, 0.2557], ["H", 0.8333, 0.5, 0.2557], ["H", 0.0, 0.8333, 0.2557], ["H", 0.0, 0.3333, 0.2557], ["Nb", 0.4942, 0.8186, 0.6593], ["O", 0.4971, 0.3344, 0.915], ["O", 0.746, 0.1768, 0.9124], ["O", 0.3786, 0.5752, 0.9013], ["O", 0.1753, 0.3705, 0.9649], ["Nb", 0.1712, 0.6763, 0.7019], ["O", 0.7558, 0.1546, 0.8223], ["O", 0.5204, 0.1942, 0.6797], ["Nb", 0.8742, 0.8312, 0.9344], ["Nb", 0.6841, 0.6639, 0.66], ["O", 0.149, 0.8331, 0.6311], ["Nb", 0.1069, 0.0952, 0.7778], ["Nb", 0.3116, 0.0943, 0.8364], ["O", 0.531, 0.6851, 0.6781], ["O", 0.6501, 0.8096, 0.6308], ["O", 0.2911, 0.9565, 0.9105], ["O", 0.341, 0.8069, 0.6845], ["O", 0.0711, 0.0226, 0.7388], ["O", 0.3109, 0.46, 0.8408], ["O", 0.1888, 0.8328, 0.9654], ["Nb", 0.0211, 0.3749, 0.6556], ["O", 0.3448, 0.1913, 0.6309], ["O", 0.6815, 0.346, 0.9643], ["O", 0.5104, 0.493, 0.9649], ["Nb", 0.3208, 0.9048, 0.7641], ["Hf", 0.1024, 0.8773, 0.8837], ["O", 0.0425, 0.2235, 0.7853], ["O", 0.4689, 0.9128, 0.7851], ["O", 0.2327, 0.9749, 0.787], ["O", 0.9585, 0.9251, 0.7993], ["O", 0.199, 0.7221, 0.7419], ["O", 0.8309, 0.6784, 0.6303], ["Nb", 0.8617, 0.3575, 0.9369], ["O", 0.3315, 0.6603, 0.963], ["O", 0.6267, 0.0024, 0.8653], ["Hf", 0.6724, 0.1673, 0.6592], ["O", 0.0501, 0.475, 0.8221], ["O", 0.1861, 0.9045, 0.8427], ["Nb", 0.2285, 0.4946, 0.9304], ["Nb", 0.2809, 0.176, 0.9194], ["O", 0.3043, 0.1468, 0.8748], ["O", 0.0475, 0.667, 0.8696], ["Nb", 0.6768, 0.9915, 0.9353], ["O", 0.0057, 0.9884, 0.6312], ["O", 0.2368, 0.3163, 0.9167], ["O", 0.0307, 0.3916, 0.9161], ["Nb", 0.4683, 0.3169, 0.6614], ["O", 0.1422, 0.4977, 0.6863], ["O", 0.9872, 0.4877, 0.9661], ["O", 0.3748, 0.0335, 0.7334], ["O", 0.8025, 0.3808, 0.8604], ["O", 0.5047, 0.8727, 0.9172], ["O", 0.8435, 0.1938, 0.6303], ["O", 0.6339, 0.9837, 0.6781], ["O", 0.8533, 0.6377, 0.8212], ["Nb", 0.6373, 0.4837, 0.9356], ["O", 0.641, 0.4938, 0.6779], ["O", 0.3173, 0.1627, 0.9612], ["O", 0.4782, 0.0928, 0.8283], ["O", 0.6303, 0.6603, 0.8511], ["O", 0.9932, 0.217, 0.8575], ["Nb", 0.824, 0.8038, 0.8287], ["Nb", 0.3204, 0.8379, 0.9361], ["O", 0.0364, 0.7055, 0.6851], ["O", 0.8186, 0.1699, 0.9643], ["O", 0.6988, 0.8777, 0.8165], ["Hf", 0.2683, 0.1376, 0.7212], ["O", 0.4326, 0.7657, 0.8433], ["O", 0.5014, 0.987, 0.9639], ["O", 0.8034, 0.9499, 0.9155], ["Hf", 0.8027, 0.1952, 0.8661], ["Nb", 0.0359, 0.8716, 0.6594], ["O", 0.0025, 0.499, 0.6304], ["O", 0.2055, 0.6642, 0.9183], ["O", 0.348, 0.6896, 0.6306], ["O", 0.5232, 0.995, 0.6305], ["O", 0.1423, 0.3299, 0.6318], ["O", 0.9789, 0.9667, 0.9652], ["O", 0.2945, 0.2316, 0.7586], ["O", 0.2174, 0.1878, 0.817], ["O", 0.6503, 0.3133, 0.6309], ["Nb", 0.9409, 0.5441, 0.8413], ["O", 0.0871, 0.0219, 0.9132], ["O", 0.9318, 0.8824, 0.861], ["O", 0.5167, 0.4951, 0.6313], ["O", 0.8018, 0.4672, 0.9179], ["O", 0.6895, 0.661, 0.9189], ["Hf", 0.1147, 0.3217, 0.8252], ["O", 0.6789, 0.8543, 0.9646], ["O", 0.1645, 0.0036, 0.6833], ["Nb", 0.5908, 0.9743, 0.8251], ["O", 0.8611, 0.2944, 0.6799], ["O", 0.3391, 0.2993, 0.6896], ["O", 0.8208, 0.6682, 0.9649], ["O", 0.8478, 0.8066, 0.6786], ["Nb", 0.4466, 0.6219, 0.861], ["O", 0.9678, 0.7544, 0.9152]]}, "definitions": "The barrier for holes is the channel's valence edge less the insulator's, and that for electrons is the insulator's conduction edge less the channel's. By our own rule, the glass's valence edge passes over one filled level for every 20 anions, which in oxides usually puts it 0.2 to 0.7 eV under the highest, and with nitrogen can put it further. Its conduction edge passes over up to as many empty levels that are spread over fewer than ten atoms.", "run_times": ["r²SCAN and HSE06 on the channel's crystal (8 atoms): 8 s on 16 vCPUs (Intel Xeon).", "melt, quench and vibrations of the glass with PET-MAD, 6 runs (102 atoms): 2,470 to 2,648 s each on 4 vCPUs (AMD EPYC).", "r²SCAN relaxation of the glass in the DFT code, 6 runs (102 atoms): 309 to 752 s each on 16 vCPUs (AMD EPYC, Intel Xeon).", "levels of the glass in the DFT code, once with HSE06 and twice with dielectric-dependent PBE0, 6 runs (102 atoms): 361 to 757 s each on 16 vCPUs (AMD EPYC, Intel Xeon).", "melt and quench of the insulator on the channel with PET-MAD, 10 runs (265 atoms): 871 to 1,780 s each on 16 vCPUs (AMD EPYC, Intel Xeon).", "r²SCAN relaxation of the stack in the DFT code, 10 runs (361 atoms): 284 to 570 s each on 16 vCPUs (Intel Xeon)."]}